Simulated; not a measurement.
{"formula": "UCu2P2", "space_group": "P-3m1", "property": "magnetic ground state among collinear orders", "method": {"name": "r²SCAN", "program": "dft", "known_error": "On compounds of Ce, Yb and the actinides in our tests, it told rightly whether a magnet has a net moment or is an antiferromagnet in 29 of 41, and gave moments to 30 of 43 that have no magnetic order."}, "notes": ["The moments are spins alone, and a site's is that within a sphere whose radius is about 0.4 of its atom's shortest bond.", "The values with spin–orbit coupling rest on a further run, with no atom moved and the spins started along c. All the others leave it out.", "A partly filled 5f shell has several states in r²SCAN, and a calculation can end in one that is up to 0.1 eV per atom above the lowest, with another gap and another ranking of the magnetic orders. In our tests, r²SCAN's volumes for metals with moments on uranium ran from 4% too small to 7% too large.", "The moments on uranium are the spins alone, without the orbital moment, which opposes the spin and is usually as large or larger. The real moments on uranium, and their order, may be quite different, and in many such metals they vanish.", "DFT can miss strong correlation in the 5f bands of uranium, so the real states at the Fermi level may be quite different.", "r²SCAN can give a metal moments that are too large, or that the real one lacks, and can choose the wrong order."], "caution": "Some of these results are doubtful; see the notes after them.", "structure": {"cell": {"a": 3.893, "c": 6.428}, "sites": [["U", "1a", 0, 0, 0], ["Cu", "2d", "1/3", "2/3", 0.3714], ["P", "2d", "1/3", "2/3", 0.7396]], "relaxed_in": "r²SCAN", "starting_structure": "a calculated one from the Materials Project"}, "values": {"magnetic_order": "antiferromagnetic", "kind_of_order_is_decided_in_this_method": true, "net_moment_μB_per_formula_unit": 0.0, "site_moments_μB": {"U": [1.98, -1.98], "P": [0.05, -0.05]}, "with_spin_orbit": {"sizes_of_spin_moments_μB": {"U": 1.84}}, "without_it_on_the_same_k_points": {"sizes_of_spin_moments_μB": {"U": 1.98}}, "list_of_orders": [{"order": "the ground state's order (spins opposed in none of the U–U pairs at 3.89 Å, all at 6.43 Å and none at 6.74 Å)", "energy_meV_per_magnetic_atom": -14.2}, {"order": "spins opposed in none of the U–U pairs at 3.89 Å, half at 6.43 Å and none at 6.74 Å", "energy_meV_per_magnetic_atom": -6.9}, {"order": "parallel spins", "energy_meV_per_magnetic_atom": 0}, {"order": "spins opposed in 2/3 of the U–U pairs at 3.89 Å, none at 6.43 Å and 2/3 at 6.74 Å", "energy_meV_per_magnetic_atom": 123}]}, "measured": ["The measured magnetic order of its U atoms is ferromagnetic (quoted by Delapalme et al., Journal of Physics: Condensed Matter, 1994).", "A real order can be non-collinear, or repeat over a longer distance than any of the few arrangements that are calculated."], "ground_state": {"method": "r²SCAN", "program": "dft", "energy_above_hull_meV_per_atom": 0}, "notes_on_the_results": {"notes": ["By their coarse meshes of k-points, the list's energies can be several meV off.", "Spins are parallel out to 3.89 Å, and opposed in all of the U–U pairs at 6.43 Å and in none at 6.74 Å. The spins form alternating (001) layers, 6.4 Å apart.", "This is the lowest state found from eight collinear starts. The list's distances and energies, per U, are from rougher runs with fewer k-points, on the structure relaxed from parallel spins. With the full k-points, and relaxed only where that promised a gain, this state lies 13.5 meV per U below parallel spins. Relaxing this order promised next to no gain, so its structure is the one to which the parallel start relaxed. The list leaves out further states, from +129 up."]}}